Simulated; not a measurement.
{"formula": "Zr2Rh2Au", "space_group": "P4/mbm", "property": "Bader charges", "method": {"name": "r²SCAN, with Bader's analysis of the density", "program": "our DFT code", "known_error": "In our tests on over 100 crystals, our DFT code's and VASP's mean charges of an element differed by 0.01 e in the median, and by about 0.3 e at most, in perchlorates, where our DFT code's match a calculation with all the electrons."}, "notes": ["A Bader charge is not an oxidation state: in a salt it's usually smaller, and in an alloy it also counts how the atoms share the space.", "Our own script averages the atoms' charges, and gives any maximum of the density on a bond between two like atoms of a non-metal or metalloid to those atoms.", "Electrons between the atoms, as in an electride, count as an atom's unless the density has a maximum there.", "The values leave out spin–orbit coupling."], "values": {"mean_charges_e": {"Zr": 1.7, "Rh": -1.28, "Au": -0.84}, "mean_basin_volumes_Å3": {"Zr": 13.2, "Rh": 20.0, "Au": 23.2}}, "structure": {"cell": {"a": 7.409, "c": 3.266}, "sites": [["Zr", "4g", 0.1672, 0.6672, 0], ["Rh", "4h", 0.3649, 0.8649, 0.5], ["Au", "2b", 0, 0, 0.5]], "relaxed_in": "r²SCAN", "starting_structure": "a calculated one from the Alexandria database"}, "ground_state": {"method": "r²SCAN", "program": "our DFT code", "energy_above_hull_meV_per_atom": 40, "magnetic_order": "none"}, "run_times": {"this_property": ["Our DFT code, r²SCAN single point with Bader charges (10 atoms, 500 k-points): 39 s on 4 vCPUs (Intel Xeon)."]}}